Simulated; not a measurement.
{"formula": "SrIn2", "space_group": "Imma", "property": "orbital make-up of the electronic states", "method": {"name": "r²SCAN, with Löwdin's projections of the states", "program": "our DFT code", "known_error": "In our tests on 61 crystals, our DFT code and VASP agreed within 0.05 eV on a centre and 1 point on a share nine times in ten, but another choice of orbitals often changes a share by 10 to 60% of itself, and typically moves a centre by 0.1 eV, or by 0.3 for an early metal's d and 0.7 for a metal's p."}, "notes": ["Our DFT code projects the states on free atoms' orbitals, made orthogonal by Löwdin's method, and our own script averages over energy, so counts and shares are approximate.", "A shell's centre is the mean energy of the middle 80% of its filled states, over all its element's atoms, and its marks are the means around their 10% and 90% points. Its count includes its share of the bonds, so a formally empty shell has one too.", "Energies are from the Fermi level, and states are counted down to −17 eV. A shell may have gaps between its marks, so its centre is a mean and needn't be a level. Weight in a distant band can pull a mark far out, and the centre too.", "Densities of states are of both spins, and are converged to about 5%, except beside narrow peaks and in dips. Those at the Fermi level are averaged over about 0.1 eV, so beside a steep edge they take in its tail.", "The rest of the states lies in shells that aren't named, such as most elements' outer s, or in no orbital, as between the atoms. Most metals' empty p shells aren't projected on, so their neighbours' counts and shares take in part of that weight.", "The empty d shell of Sr is projected on for the shares, and not for the counts.", "The d shell of Sr is wide enough to take in part of the neighbours' states, so its weight at the Fermi level can be too high.", "These states are calculated without spin–orbit coupling, which would split In 5p."], "caution": "The crystal's structure or ground state is in some doubt; see the notes after the results.", "structure": {"cell": {"a": 5.126, "b": 8.175, "c": 8.56}, "sites": [["Sr", "4e", 0, 0.25, 0.0418], ["In", "8h", 0, 0.0609, 0.6617]], "relaxed_in": "r²SCAN", "starting_structure": "a calculated one from the Alexandria database"}, "values": {"filled_shells": {"In 5s": {"electrons_per_atom": 1.2, "centre_eV": -5.99, "lower_mark_eV": -8.2, "upper_mark_eV": -2.6}, "In 5p": {"electrons_per_atom": 2.5, "centre_eV": -2.58, "lower_mark_eV": -6.4, "upper_mark_eV": -0.8}}, "states_at_the_fermi_level_per_eV_per_atom": 0.28, "mean_states_per_eV_per_atom_in_ranges_from_the_fermi_level": {"−1.5 to 0 eV": 0.39, "−0.3 to 0 eV": 0.23, "0 to 0.3 eV": 0.34, "0 to 1.5 eV": 0.56}, "shares_at_the_fermi_level_percent": {"In 5p": 49, "Sr 4d": 31, "In 5s": 13, "the rest": 7}, "states_at_the_fermi_level_per_eV_per_atom_of_its_element": {"Sr 4d": 0.26, "In 5s": 0.054, "In 5p": 0.21}}, "ground_state": {"method": "r²SCAN", "program": "our DFT code", "energy_above_hull_meV_per_atom": 25, "magnetic_order": "none"}, "notes_on_the_results": {"notes": ["Within 1.5 eV of the Fermi level the density of states, per eV and atom and averaged over about 0.1 eV, is highest (0.71) at the upper end of that range. Within 1.5 eV of the Fermi level it is lowest (0.22) at −0.20 eV.", "The remaining notes are on the crystal's structure and ground state.", "The crystal lies 25 meV per atom above another structure of this formula, one from the Materials Project in space group P6_3/mmc."]}, "run_times": {"this_property": ["Our DFT code, r²SCAN single point with density of states, 2 runs (6 atoms, 8×8×8 k-mesh, 15×15×15 k-mesh for the density of states): 21 to 24 s each on 16 vCPUs (AMD EPYC).", "Of these, the runs added for the analysis of the shells (methods run: r²SCAN) used 6.4 vCPU-minutes.", "Of these, the runs added for the analysis of the Fermi level (methods run: r²SCAN) used 5.6 vCPU-minutes.", "A calculation may also rest on runs that weren't added for it."]}}